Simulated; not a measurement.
{"formula": "AgPd5Se8", "space_group": "F-43m", "property": "relaxed structure and formation energy", "method": {"name": "r²SCAN", "program": "dft", "known_error": "On compounds other than oxides and halides in our tests, it missed measured formation enthalpies by 0.06 eV per atom and volumes by 1.6% on average. Its competing phases and elements may have used any of our builds. Put on one zero, their energies agreed within 0.13 meV per atom in nine of ten, but about one magnetic run in fifty ended in another state."}, "notes": ["A learned potential took the relaxation's first steps, and DFT finished it. No distortion of lower symmetry was looked for, except any that an order of spins or orbitals brings, so the crystal may be unstable against one.", "The hull is built from a list of measured and predicted phases of these elements, in the same method. Most of those were relaxed by a learned potential and then loosely by DFT, which in a few left the potential's cell as it was.", "In our tests the cohesive energies of 22 transition metals missed by 0.4 eV per atom on average, and a compound carries its elements' errors in proportion.", "The states at the Fermi level are averaged over about 0.1 eV.", "A label such as Pd1 counts that element's sites, in the structure's order.", "The formation energy is relative to fcc Ag, fcc Pd (ferromagnetic in r²SCAN, unlike the real metal; the moments lower that metal by about 10 meV per Pd atom) and trigonal Se.", "Our list of phases has no other structure of this formula, so none was compared."], "structure": {"cell": {"a": 10.647}, "sites": [["Ag", "4a", 0, 0, 0], ["Pd", "4c", 0.25, 0.25, 0.25], ["Pd", "16e", 0.6242, 0.6242, 0.6242], ["Se", "16e", 0.386, 0.386, 0.386], ["Se", "16e", 0.861, 0.861, 0.861]], "relaxed_in": "r²SCAN", "before_relaxation": {"source": "a calculated one from the Alexandria database", "space_group": "F-43m", "cell": {"a": 10.746}, "sites": [["Ag", "4a", 0, 0, 0], ["Pd", "4c", 0.25, 0.25, 0.25], ["Pd", "16e", 0.6242, 0.6242, 0.6242], ["Se", "16e", 0.3863, 0.3863, 0.3863], ["Se", "16e", 0.8605, 0.8605, 0.8605]]}}, "values": {"formation_energy_eV_per_atom": -0.293, "energy_above_hull_meV_per_atom": 39, "cohesive_energy_eV_per_atom": 3.41, "band_gap_eV": 0.0, "states_at_fermi_level_per_eV_per_atom": 0.45, "unenhanced_sommerfeld_coefficient_mJ_per_K2_per_mol_of_atoms": 1.06, "density_g_per_cm3": 7.0, "volume_Å3_per_atom": 21.55, "magnetic_order": "none", "dimensions_of_bonding": 3, "is_polar": false, "nearest_neighbours_Å": {"Pd–Se": 2.51, "Ag–Se": 2.56}, "neighbours": {"Ag": "4 Se at 2.56 Å [AgSe₄ tetrahedron]", "Pd1": "4 Se at 2.51 Å [PdSe₄ tetrahedron]", "Pd2": "6 Se (3 at 2.53 and 3 at 2.54 Å) [PdSe₆ octahedron, angles 83 to 96°]", "Se1": "4 Pd (1 at 2.51 and 3 at 2.54 Å)", "Se2": "3 Pd at 2.53 Å and 1 Ag at 2.56 Å"}, "shortest_distances_of_other_pairs_Å": {"Pd–Pd": 3.74}, "lowest_mixture_of_other_formulas": [{"formula": "PdSe2", "space_group": "Pbca", "share_of_atoms": 0.536, "formation_energy_eV_per_atom": -0.325, "structure_is_from": "the Materials Project"}, {"formula": "Ag2Pd3Se4", "space_group": "P2_1/c", "share_of_atoms": 0.321, "formation_energy_eV_per_atom": -0.317, "structure_is_from": "our own calculations"}, {"formula": "PdSe", "space_group": "P4_2/m", "share_of_atoms": 0.143, "formation_energy_eV_per_atom": -0.389, "structure_is_from": "the Materials Project"}], "energy_above_that_mixture_meV_per_atom": 39}, "notes_on_the_results": {"notes": ["Through its 4 Se, Ag shares corners with 12 Pd. Through its 4 Se, Pd1 shares corners with 12 Pd (Pd–Se–Pd 122°). Through its 6 Se, Pd2 shares edges with 6 Pd, and corners with 3 Ag and 3 Pd (Pd–Se–Pd 122°).", "The relaxed crystal is itself among the listed phases, one from Alexandria.", "No lower state came from starting with parallel or opposed spins."]}, "run_times": {"relaxation_and_ground_state": ["The learned potential PET-MAD, first guess at the structure, which DFT may not use (14 atoms): 11 s on 4 vCPUs (Intel Xeon).", "r²SCAN single point, 8 runs (14 atoms): from 9 s (5×5×5 k-mesh, light settings) to 41 s (7×7×7 k-mesh) on 4 vCPUs (Intel Xeon), summing to 3.6 min.", "r²SCAN single point, 4 runs (spin-polarised, light settings): from 14 s (14 atoms, 5×5×5 k-mesh) to 22 s (28 atoms, 64 k-points) on 16 vCPUs (AMD EPYC), summing to 77 s.", "r²SCAN relaxation (14 atoms, 5×5×5 k-mesh, 4 steps): 25 s on 4 vCPUs (Intel Xeon).", "r²SCAN single point with band energies (14 atoms, 6×6×6 k-mesh, bands at 47 k-points): 14 s on 16 vCPUs (AMD EPYC).", "Together these used 41 vCPU-minutes."]}}